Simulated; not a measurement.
{"formula": "Cs3RbAg2P2", "space_group": "Pm", "property": "electric field gradients and quadrupole couplings", "method": {"name": "r²SCAN+rVV10", "program": "dft", "known_error": "In our tests on 74 crystals, 83 quadrupole couplings of various elements lay typically 10% from the measured ones, and within 25% four times in five, though small ones can be far off."}, "notes": ["The gradients are for atoms at rest. Vzz is the tensor's principal value of largest size. A coupling is the size of eQVzz/h, for the isotope's tabulated quadrupole moment Q (Stone, IAEA, INDC(NDS)-0833, 2021). A site's number counts its element's sites in the structure's order.", "The remaining notes are on the crystal's structure and ground state.", "The gap in r²SCAN+rVV10 is typically 20 to 30% too narrow, by our tests."], "caution": "Some of these results are doubtful; see the notes after them.", "values": {"sites": {"Cs1": {"Vzz_1e21_V_per_m2": -8.91, "asymmetry": 0.26, "isotope": "133Cs", "quadrupole_coupling_size_MHz": 0.739, "highest_NQR_line_MHz": 0.157}, "Cs2": {"Vzz_1e21_V_per_m2": -6.73, "asymmetry": 0.09, "isotope": "133Cs", "quadrupole_coupling_size_MHz": 0.558, "highest_NQR_line_MHz": 0.119}, "Cs3": {"Vzz_1e21_V_per_m2": -7.07, "asymmetry": 0.15, "isotope": "133Cs", "quadrupole_coupling_size_MHz": 0.586, "highest_NQR_line_MHz": 0.125}, "Rb": {"Vzz_1e21_V_per_m2": -2.94, "asymmetry": 0.04, "Vzz_axis": "along its bonds to Cs and P", "isotope": "87Rb", "quadrupole_coupling_size_MHz": 9.5, "highest_NQR_line_MHz": 4.75}, "Ag": {"Vzz_1e21_V_per_m2": -23.4, "asymmetry": 0.06}, "P1": {"Vzz_1e21_V_per_m2": -3.44, "asymmetry": 0.21}, "P2": {"Vzz_1e21_V_per_m2": -2.25, "asymmetry": 0.89}}}, "structure": {"cell": {"a": 6.559, "b": 6.195, "c": 6.805, "beta": 107.27}, "sites": [["Cs", "1a", 0, 0, 0], ["Cs", "1a", 0.3512, 0, 0.6648], ["Cs", "1b", 0.0769, 0.5, 0.3678], ["Rb", "1b", 0.7322, 0.5, 0.6996], ["Ag", "2c", 0.5405, 0.2493, 0.1881], ["P", "1a", 0.7745, 0, 0.4308], ["P", "1b", 0.316, 0.5, 0.9397]], "relaxed_in": "r²SCAN+rVV10", "starting_structure": "a calculated one from the Open Quantum Materials Database"}, "ground_state": {"method": "r²SCAN+rVV10", "program": "dft", "energy_above_hull_meV_per_atom": 5, "magnetic_order": "none"}, "notes_on_the_results": {"notes": ["Where the asymmetry is near 1, Vzz's sign and axis say little."]}, "run_times": {"this_property": ["r²SCAN+rVV10 single point with electric field gradients (8 atoms, 150 k-points): 18 s on 4 vCPUs (AMD EPYC)."]}}